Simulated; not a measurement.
{"formula": "K2YInCl6", "space_group": "R3", "property": "relaxed structure and formation energy", "method": {"name": "r²SCAN+rVV10", "program": "dft"}, "notes": ["A learned potential took the relaxation's first steps, and DFT finished it. No distortion of lower symmetry was looked for, except any that an order of spins or orbitals brings, so the crystal may be unstable against one.", "The hull is built from a list of measured and predicted phases of these elements, in the same method. Most of those were relaxed by a learned potential and then loosely by DFT, which in a few left the potential's cell as it was.", "In our tests the cohesive energies of 22 transition metals missed by 0.4 eV per atom on average, and a compound carries its elements' errors in proportion.", "A label such as K1 counts that element's sites, in the structure's order.", "The gap of a halide in r²SCAN+rVV10 is typically 25 to 35% too narrow, by our tests."], "values": {"formation_energy_eV_per_atom": -2.193, "energy_above_hull_meV_per_atom": 66, "cohesive_energy_eV_per_atom": 3.86, "band_gap_eV": 3.85, "gap_is_direct": true, "least_direct_gap_eV": 3.85, "density_g_per_cm3": 2.55, "volume_Å3_per_atom": 32.16, "magnetic_order": "none", "dimensions_of_bonding": 3, "is_polar": true, "nearest_neighbours_Å": {"Y–Cl": 2.63, "In–Cl": 3.03, "K–Cl": 3.06}, "neighbours": {"K1": "6 Cl (3 at 3.06 and 3 at 3.21 Å)", "K2": "6 Cl (3 at 3.10 and 3 at 3.21 Å)", "Y": "6 Cl (3 at 2.63 and 3 at 2.66 Å) [YCl₆ octahedron, angles 86 to 95°]", "In": "6 Cl (3 at 3.03 and 3 at 3.22 Å) [InCl₆ octahedron, angles 85 to 103°]", "Cl1": "1 Y at 2.63 Å, 2 K at 3.10 and 3.21 Å and 1 In at 3.22 Å", "Cl2": "1 Y at 2.66 Å, 1 In at 3.03 Å and 2 K at 3.06 and 3.21 Å"}, "lowest_mixture_of_other_formulas": [{"formula": "K2YCl5", "space_group": "Pnma", "share_of_atoms": 0.8, "formation_energy_eV_per_atom": -2.572, "structure_is_from": "the Materials Project"}, {"formula": "In7Cl9", "space_group": "Pa-3", "share_of_atoms": 0.178, "formation_energy_eV_per_atom": -1.137, "structure_is_from": "the Materials Project"}, {"formula": "In", "share_of_atoms": 0.022}], "energy_above_that_mixture_meV_per_atom": 66}, "structure": {"cell": {"a": 7.656, "c": 19.005}, "sites": [["K", "3a", 0, 0, 0], ["K", "3a", 0, 0, 0.4847], ["Y", "3a", 0, 0, 0.6996], ["In", "3a", 0, 0, 0.2119], ["Cl", "9b", 0.0214, 0.3988, 0.439], ["Cl", "9b", 0.0683, 0.6805, 0.2795]], "relaxed_in": "r²SCAN+rVV10", "before_relaxation": {"source": "a calculated one from the Alexandria database", "space_group": "R3", "cell": {"a": 7.714, "c": 20.095}, "sites": [["K", "3a", 0, 0, 0], ["K", "3a", 0, 0, 0.4887], ["Y", "3a", 0, 0, 0.6974], ["In", "3a", 0, 0, 0.2092], ["Cl", "9b", 0.0237, 0.3987, 0.434], ["Cl", "9b", 0.0722, 0.6886, 0.2809]]}}, "notes_on_the_results": {"notes": ["Through its 6 Cl, Y shares corners with 6 In. Through its 6 Cl, In shares corners with 6 Y. That count leaves out K.", "The formation energy is relative to bcc K, hcp Y (ferromagnetic in r²SCAN+rVV10, unlike the real metal; the moments lower that metal by about 40 meV per Y atom), fcc In and Cl₂ molecules.", "Another structure of this formula, one from the Materials Project in space group Fm-3m, lies 92 meV per atom above the crystal.", "No moments survive from a start with parallel spins.", "The band gap is direct, at the zone-boundary point k = (0, 0, 1.5). Here k is in the reciprocal axes of the conventional cell."], "on_the_method": {"known_error": "On compounds with a large volume per atom in our tests, it missed measured formation enthalpies by 0.06 eV per atom and volumes by 1.7% on average. Its competing phases and elements may have used any of our builds. Put on one zero, their energies agreed within 0.13 meV per atom in nine of ten, but about one magnetic run in fifty ended in another state."}}, "run_times": {"relaxation_and_ground_state": ["The learned potential PET-MAD, first guess at the structure, which DFT may not use (10 atoms): 15 s on 4 vCPUs (Intel Xeon).", "r²SCAN+rVV10 single point (10 atoms, 3×3×3 k-mesh, spin-polarised): 13 s on 4 vCPUs (Intel Xeon).", "r²SCAN+rVV10 relaxation (10 atoms, 3×3×3 k-mesh, 8 steps): 22 s on 4 vCPUs (Intel Xeon).", "r²SCAN+rVV10 relaxation (10 atoms, 5×5×5 k-mesh, 2 steps): 8 s on 16 vCPUs (Intel Xeon).", "r²SCAN+rVV10 single point with band energies, 2 runs (10 atoms, 3×3×3 k-mesh): 6 s (bands at 10 k-points) and 10 s (bands at 41 k-points) on 4 vCPUs (AMD EPYC).", "Together these used 6.5 vCPU-minutes."]}}